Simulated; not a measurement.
{"formula": "Mg2Pd3Pt", "space_group": "Cmmm", "property": "relaxed structure and formation energy", "method": {"name": "r²SCAN", "program": "our DFT code", "known_error": "On alloys and other crystals with few anions or none in our tests, it missed measured formation enthalpies by 0.05 eV per atom and volumes by 1.5% on average. Its competing phases and elements may have used one too. Put on one zero, their energies agreed within 0.13 meV per atom in nine of ten, but about one magnetic run in fifty ended in another state."}, "notes": ["A learned potential took the relaxation's first steps, and DFT finished it. No distortion of lower symmetry was looked for, except any that an order of spins or orbitals brings, so the crystal may be unstable against one.", "The values with spin–orbit coupling rest on a further run, with no atom moved. All the others leave it out. In our tests on six compounds, our DFT code and VASP differed by 0.01 eV per atom on average in the coupling's effect on the formation energy.", "The hull is built from a list of measured and predicted phases of these elements, in the same method. Most of those were relaxed by a learned potential and then loosely by DFT, which in a few left the potential's cell as it was.", "In our tests the cohesive energies of 22 transition metals missed by 0.4 eV per atom on average, and a compound carries its elements' errors in proportion.", "The states at the Fermi level are averaged over about 0.1 eV.", "A label such as Pd1 counts that element's sites, in the structure's order.", "The formation energy is relative to hcp Mg, fcc Pd (ferromagnetic in r²SCAN, unlike the real metal; the moments lower that metal by about 10 meV per Pd atom) and fcc Pt.", "Our list of phases has no other structure of this formula, so none was compared."], "structure": {"cell": {"a": 4.008, "b": 12.217, "c": 3.78}, "sites": [["Mg", "4i", 0, 0.3437, 0], ["Pd", "2c", 0.5, 0, 0.5], ["Pd", "4j", 0, 0.1693, 0.5], ["Pt", "2a", 0, 0, 0]], "relaxed_in": "r²SCAN", "before_relaxation": {"source": "a calculated one from the Alexandria database", "space_group": "Cmmm", "cell": {"a": 4.066, "b": 12.298, "c": 3.799}, "sites": [["Mg", "4i", 0, 0.3439, 0], ["Pd", "2c", 0.5, 0, 0.5], ["Pd", "4j", 0, 0.1697, 0.5], ["Pt", "2a", 0, 0, 0]]}}, "values": {"formation_energy_eV_per_atom": -0.592, "energy_above_hull_meV_per_atom": 28, "cohesive_energy_eV_per_atom": 4.16, "band_gap_eV": 0.0, "states_at_fermi_level_per_eV_per_atom": 0.42, "unenhanced_sommerfeld_coefficient_mJ_per_K2_per_mol_of_atoms": 0.99, "density_g_per_cm3": 10.1, "volume_Å3_per_atom": 15.42, "magnetic_order": "none", "formation_energy_with_spin_orbit_eV_per_atom": -0.581, "band_gap_with_spin_orbit_eV": 0.0, "states_at_fermi_level_with_spin_orbit_per_eV_per_atom": 0.44, "dimensions_of_bonding": 3, "is_polar": false, "nearest_neighbours_Å": {"Mg–Pd": 2.69, "Pd–Pt": 2.75}, "neighbours": {"Mg": "8 Pd (2 at 2.69, 4 at 2.76 and 2 at 2.85 Å), 2 Pt at 2.77 Å and 2 Mg at 3.04 Å [cuboctahedron]", "Pd1": "4 Mg at 2.69 Å, 4 Pt at 2.75 Å and 4 Pd at 2.88 Å [cuboctahedron]", "Pd2": "6 Mg (4 at 2.76 and 2 at 2.85 Å), 2 Pt at 2.80 Å and 4 Pd (2 at 2.81 and 2 at 2.88 Å) [cuboctahedron]", "Pt": "8 Pd (4 at 2.75 and 4 at 2.80 Å) and 4 Mg at 2.77 Å [cuboctahedron]"}, "shortest_distances_of_other_pairs_Å": {"Pt–Pt": 3.78}, "lowest_mixture_of_other_formulas": [{"formula": "MgPd2", "space_group": "Pnma", "share_of_atoms": 0.75, "formation_energy_eV_per_atom": -0.587, "structure_is_from": "the Materials Project"}, {"formula": "MgPt3", "space_group": "Pm-3m", "share_of_atoms": 0.167, "formation_energy_eV_per_atom": -0.625, "structure_is_from": "the Materials Project"}, {"formula": "MgPt", "space_group": "P4/mmm", "share_of_atoms": 0.083, "formation_energy_eV_per_atom": -0.912, "structure_is_by_analogy": true}], "energy_above_that_mixture_meV_per_atom": 28}, "notes_on_the_results": {"notes": ["The relaxed crystal is itself among the listed phases, one from Alexandria.", "No lower state came from starting with parallel or opposed spins."]}, "run_times": {"relaxation_and_ground_state": ["The learned potential PET-MAD, first guess at the structure, which DFT may not use (6 atoms): 12 s on 4 vCPUs (AMD EPYC).", "Our DFT code, r²SCAN single point, 9 runs: from 7 s (6 atoms, 336 k-points, light settings) to 27 s (12 atoms, 192 k-points, spin-polarised, light settings) on 4 vCPUs (AMD EPYC), summing to 2.2 min.", "Our DFT code, r²SCAN single point, 2 runs (12 atoms, spin-polarised, light settings): 11 s (192 k-points) and 11 s (168 k-points) on 16 vCPUs (AMD EPYC).", "Our DFT code, r²SCAN relaxation (6 atoms, 378 k-points, 5 steps): 14 s on 4 vCPUs (AMD EPYC).", "Our DFT code, r²SCAN single point with band energies (6 atoms, 480 k-points, bands at 375 k-points): 9 s on 16 vCPUs (AMD EPYC).", "Our DFT code, r²SCAN single point with density of states (6 atoms, 192 k-points, 1,536-point k-mesh for the density of states): 14 s on 4 vCPUs (AMD EPYC).", "Our DFT code, r²SCAN+SOC single point with density of states (6 atoms, 192 k-points, 1,536-point k-mesh for the density of states): 16 s on 16 vCPUs (AMD EPYC).", "Together these used 24 vCPU-minutes."]}}